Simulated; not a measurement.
{"formula": "Zr3RhIr2Al3", "space_group": "P-62m", "property": "relaxed structure and formation energy", "method": {"name": "r²SCAN", "program": "dft", "known_error": "On alloys and other crystals with few anions or none in our tests, it missed measured formation enthalpies by 0.05 eV per atom and volumes by 1.5% on average. Its competing phases and elements may have used any of our builds. Put on one zero, their energies agreed within 0.13 meV per atom in nine of ten, but about one magnetic run in fifty ended in another state."}, "notes": ["A learned potential took the relaxation's first steps, and DFT finished it. No distortion of lower symmetry was looked for, except any that an order of spins or orbitals brings, so the crystal may be unstable against one.", "The values with spin–orbit coupling rest on a further run, with no atom moved. All the others leave it out.", "The hull is built from a list of measured and predicted phases of these elements, in the same method. Most of those were relaxed by a learned potential and then loosely by DFT, which in a few left the potential's cell as it was.", "In our tests the cohesive energies of 22 transition metals missed by 0.4 eV per atom on average, and a compound carries its elements' errors in proportion.", "The states at the Fermi level are averaged over about 0.1 eV.", "The formation energy is relative to ω-Zr (lower in r²SCAN than its usual form), fcc Rh, fcc Ir and fcc Al.", "Our list of phases has no other structure of this formula, so none was compared."], "values": {"formation_energy_eV_per_atom": -0.987, "energy_above_hull_meV_per_atom": 21, "cohesive_energy_eV_per_atom": 6.27, "band_gap_eV": 0.0, "states_at_fermi_level_per_eV_per_atom": 0.46, "unenhanced_sommerfeld_coefficient_mJ_per_K2_per_mol_of_atoms": 1.09, "density_g_per_cm3": 9.01, "volume_Å3_per_atom": 17.25, "magnetic_order": "none", "formation_energy_with_spin_orbit_eV_per_atom": -0.987, "band_gap_with_spin_orbit_eV": 0.0, "states_at_fermi_level_with_spin_orbit_per_eV_per_atom": 0.45, "dimensions_of_bonding": 3, "is_polar": false, "nearest_neighbours_Å": {"Rh–Al": 2.53, "Ir–Al": 2.71, "Zr–Ir": 2.79}, "neighbours": {"Zr": "4 Ir at 2.79 Å, 1 Rh at 2.92 Å, 6 Al (2 at 2.98 and 4 at 3.09 Å) and 2 Zr at 3.48 Å", "Rh": "6 Al at 2.53 Å and 3 Zr at 2.92 Å", "Ir": "3 Al at 2.71 Å and 6 Zr at 2.79 Å", "Al": "2 Rh at 2.53 Å, 2 Ir at 2.71 Å and 6 Zr (2 at 2.98 and 4 at 3.09 Å)"}, "shortest_distances_of_other_pairs_Å": {"Al–Al": 3.18, "Rh–Rh": 3.48, "Ir–Ir": 3.48}, "lowest_mixture_of_other_formulas": [{"formula": "Zr6Ir5Al7", "space_group": "P6_3/mcm", "share_of_atoms": 0.75, "formation_energy_eV_per_atom": -1.01, "structure_is_by_analogy": true}, {"formula": "Rh2ZrAl", "space_group": "I4/mmm", "share_of_atoms": 0.167, "formation_energy_eV_per_atom": -1.044, "structure_is_from": "OQMD"}, {"formula": "Zr2RhIr", "space_group": "Cmcm", "share_of_atoms": 0.056, "formation_energy_eV_per_atom": -0.946, "structure_is_from": "OQMD"}, {"formula": "ZrRh", "space_group": "Pnma", "share_of_atoms": 0.028, "formation_energy_eV_per_atom": -0.871, "structure_is_from": "the Materials Project"}], "energy_above_that_mixture_meV_per_atom": 21}, "structure": {"cell": {"a": 7.174, "c": 3.483}, "sites": [["Zr", "3f", 0.4073, 0, 0], ["Rh", "1a", 0, 0, 0], ["Ir", "2d", "1/3", "2/3", 0.5], ["Al", "3g", 0.7441, 0, 0.5]], "relaxed_in": "r²SCAN", "before_relaxation": {"source": "a calculated one from the Open Quantum Materials Database", "space_group": "P-62m", "cell": {"a": 7.225, "c": 3.485}, "sites": [["Zr", "3f", 0.4054, 0, 0], ["Rh", "1a", 0, 0, 0], ["Ir", "2d", "1/3", "2/3", 0.5], ["Al", "3g", 0.7422, 0, 0.5]]}}, "notes_on_the_results": {"notes": ["No lower state came from starting with parallel spins."]}, "run_times": {"relaxation_and_ground_state": ["The learned potential PET-MAD, first guess at the structure, which DFT may not use (9 atoms): 13 s on 4 vCPUs (AMD EPYC).", "r²SCAN single point, 5 runs (9 atoms): from 9 s (250 k-points, light settings) to 21 s (686 k-points) on 4 vCPUs, summing to 75 s.", "r²SCAN relaxation (9 atoms, 275 k-points, 7 steps): 26 s on 4 vCPUs (AMD EPYC).", "r²SCAN relaxation (9 atoms, 686 k-points, 6 steps): 16 s on 16 vCPUs (AMD EPYC).", "r²SCAN single point with band energies (9 atoms, 396 k-points, bands at 140 k-points): 12 s on 16 vCPUs (AMD EPYC).", "r²SCAN single point with density of states (9 atoms, 144 k-points, 1,152-point k-mesh for the density of states): 22 s on 4 vCPUs (Intel Xeon).", "r²SCAN+SOC single point with density of states (9 atoms, 144 k-points, 1,152-point k-mesh for the density of states): 19 s on 16 vCPUs (AMD EPYC).", "Together these used 22 vCPU-minutes."]}}